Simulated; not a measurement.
{"formula": "Ba2Sn3O8", "space_group": "C2/m", "property": "core-level binding energy in X-ray photoemission", "of": {"line": "Sn 3d5/2"}, "method": {"name": "HSE06 without the valence electrons' spin–orbit coupling, with a core electron taken out of one atom in a supercell of 52 atoms, and the valence electrons relaxed (ΔSCF)", "program": "dft", "known_error": "In our tests without moments, this calculation in HSE06 put 15 measured lines of elements past Ti too low by 0.4 to 2.8 eV, so only differences between one element's crystals should be set against measurements."}, "notes": ["The hole leaves the supercell charged. The DFT code adds 0.58 eV for its periodic images, with the electrons' permittivity of 3.3 to 3.7 that it gives in r²SCAN.", "Counted from the valence band's top, an energy tells as much of that top as of the atom's charge, and a spectrum that is counted from the Fermi level would lie higher.", "The sites of Sn are numbered as the structure lists them, and a value without a site is the mean over its atoms.", "The energies are the calculation's own, with no measured line to set their scale. In the supercell, the DFT code's search for a lower state of the electrons was off. Satellites, vibrations and surfaces are left out.", "The remaining notes are on the crystal's structure and ground state.", "The gap in r²SCAN is typically 20 to 30% too narrow, by our tests."], "structure": {"cell": {"a": 12.628, "b": 6.49, "c": 5.475, "beta": 110.01}, "sites": [["Ba", "4i", 0.2822, 0, 0.832], ["Sn", "2a", 0, 0, 0], ["Sn", "4h", 0, 0.2594, 0.5], ["O", "4i", 0.0914, 0, 0.4031], ["O", "4i", 0.3966, 0, 0.5215], ["O", "8j", 0.0929, 0.2169, 0.8853]], "relaxed_in": "r²SCAN", "starting_structure": "a calculated one, made by putting other elements into a structure from the Materials Project or the Crystallography Open Database and relaxing it with the learned potential PET-OMat"}, "values": {"binding_energy_from_the_valence_band_top_eV": 480.99, "binding_energy_from_the_valence_band_top_by_site_eV": {"Sn1": 480.87, "Sn2": 481.06}, "counted_from": "the valence band's top"}, "ground_state": {"method": "r²SCAN", "program": "dft", "energy_above_hull_meV_per_atom": 46, "magnetic_order": "none"}, "notes_on_the_results": {"notes": ["The same calculation in plain r²SCAN gives a mean of 484.23 eV. Part of that difference is the core's own, and alike in all of the element's crystals."]}, "run_times": {"this_property": ["HSE06 single point (13 atoms, 36 k-points): 11 s on 16 vCPUs (AMD EPYC).", "r²SCAN DFPT permittivity and Born charges with their ground state (13 atoms, 100 k-points, 100-point k-mesh for the density and further k-points of its own for the field's response): 15 s on 16 vCPUs (AMD EPYC).", "pydefect, image-charge correction: 1 s on 4 vCPUs (Intel Xeon).", "HSE06 ΔSCF core-level binding energy from a ground state and a spin-polarised core-hole run, 2 runs (52 atoms, 9 k-points): 16 to 19 min each on 16 vCPUs (AMD EPYC).", "r²SCAN single point (13 atoms, 36 k-points): 5 s on 4 vCPUs (AMD EPYC).", "r²SCAN ΔSCF core-level binding energy from a ground state and a spin-polarised core-hole run, 2 runs (52 atoms, 9 k-points): 29 to 47 s each on 16 vCPUs (AMD EPYC).", "Together these used 9.8 vCPU-hours."]}}